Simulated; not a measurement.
{"formula": "C5H8N4O3", "space_group": "P2_1", "property": "spin–orbit splittings at the band edges", "method": {"name": "r²SCAN with spin–orbit coupling", "program": "dft", "known_error": "In our tests on 11 semiconductors with no atom heavier than tellurium, r²SCAN's split-off energies were typically 5% under the measured ones (in Carrier and Wei, arXiv:cond-mat/0403409), while its gaps are usually too narrow, and its spin splittings have had only one test against measurement (Sakano et al., arXiv:1205.3005)."}, "notes": ["The bands, and so the gap, were made self-consistent with spin–orbit coupling, with no atom moved.", "Coordinates of k are in the reciprocal axes of the conventional cell.", "The remaining notes are on the crystal's structure and ground state.", "In a crystal of molecules, the gap in r²SCAN+rVV10 was typically 35 to 45% narrower than by G₀W₀ in our tests."], "caution": "The crystal's structure or ground state is in some doubt; see the notes after the results.", "values": {"r²SCAN_gap_without_the_coupling_eV": 2.66, "r²SCAN_gap_with_the_coupling_eV": 2.66, "valence_top_at": "Γ", "conduction_bottom_at": "zone-boundary point k = (0.5, 0.5, −0.5)", "valence_spin_splitting_meV": 0, "valence_spin_splitting_coefficient_α_eV_Å": "under 0.05", "conduction_spin_splitting_meV": 0}, "structure": {"cell": {"a": 3.525, "b": 9.967, "c": 10.132, "beta": 93.22}, "sites": [["C", "2a", -0.0106, 0, 0.3448], ["C", "2a", 0.0779, 0.1364, 0.3458], ["C", "2a", 0.1571, 0.6556, 0.8808], ["C", "2a", 0.1792, 0.4449, 0.7692], ["C", "2a", 0.2553, 0.5205, 0.8829], ["H", "2a", 0.0538, 0.9412, 0.4327], ["H", "2a", 0.0801, 0.8294, 0.9802], ["H", "2a", 0.0646, 0.3103, 0.2322], ["H", "2a", 0.2657, 0.7007, 0.0755], ["H", "2a", 0.2502, 0.3391, 0.7695], ["H", "2a", 0.3355, 0.1487, 0.5291], ["H", "2a", 0.3876, 0.4786, 0.9723], ["H", "2a", 0.3291, 0.2974, 0.4379], ["O", "2a", 0.1236, 0.4768, 0.1868], ["O", "2a", 0.3759, 0.6616, 0.2624], ["O", "2a", 0.4606, 0.4776, 0.3737], ["N", "2a", -0.0004, 0.2089, 0.2334], ["N", "2a", 0.2194, 0.7407, 0.9835], ["N", "2a", 0.2308, 0.2028, 0.4506], ["N", "2a", 0.3204, 0.539, 0.2745]], "relaxed_in": "r²SCAN+rVV10", "starting_structure": "a measured one from the Crystallography Open Database"}, "ground_state": {"method": "r²SCAN+rVV10", "program": "dft", "energy_above_hull_meV_per_atom": 312, "magnetic_order": "none"}, "notes_on_the_results": {"notes": ["Without the coupling, neither edge is a threefold level that lies clear of the other bands, so no split-off energy is given.", "Spins at the valence edge: the band's two branches lie within 1 meV of each other. Near Γ they have no splitting that is linear in k, or one with a coefficient under 0.05 eV Å.", "Spins at the conduction edge: the band's two branches lie within 1 meV of each other. At the zone-boundary point k = (0.5, 0.5, −0.5) the level is fourfold, or nearly, so no one linear coefficient describes it.", "The remaining notes are on the crystal's structure and ground state.", "The crystal's relaxation moved far from the starting structure.", "Its volume ends 8% smaller than in the measured structure from which it began. The calculation leaves out thermal and zero-point expansion."]}, "run_times": {"this_property": ["r²SCAN single point (40 atoms, 32 k-points): 15 s on 4 vCPUs (AMD EPYC).", "r²SCAN single point (40 atoms, 108 k-points): 16 s on 16 vCPUs (AMD EPYC).", "r²SCAN single point with band energies, 2 runs (40 atoms, 32 k-points): 12 s (bands at 35 k-points) and 17 s (bands at 87 k-points) on 16 vCPUs (AMD EPYC).", "r²SCAN+SOC single point with band energies (40 atoms, 32 k-points, with a search for the band edges over many further k-points): 78 s on 16 vCPUs (AMD EPYC).", "Together these used 34 vCPU-minutes."]}}